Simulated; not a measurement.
{"formula": "Rb2SrPuO6", "space_group": "Fm-3m", "property": "refractive index and optical absorption", "method": {"name": "r²SCAN by independent particles, moved to HSE06's gap, without excitons, local fields, phonons or spin–orbit coupling", "program": "dft", "known_error": "In our tests on 54 crystals with direct gaps over 1.2 eV, it missed the refractive index measured below the gap by 3% on average, while Abbe numbers were about a quarter too high, and absorption near the edge was often only half the measured."}, "notes": ["The onsets share the error of HSE06's gap. In our three tests on gaps that end in an empty f level, HSE06 without spin–orbit coupling lay 0 to 1.1 eV above the measured optical gap.", "Coordinates of k are in the reciprocal axes of the conventional cell.", "The remaining notes are on the crystal's structure and ground state.", "The ground state's two gaps alone don't show whether spin–orbit coupling has inverted the bands.", "Where empty 5f levels set the gap, that in r²SCAN can be far narrower than a hybrid functional's, and we haven't tested it against measurement.", "With spin–orbit coupling a gap in r²SCAN is usually too narrow, unless the bands are inverted, so it needn't be nearer the real one than the gap without."], "caution": "Some of these results are doubtful; see the notes after them.", "values": {"refractive_index_at_long_wavelengths": 2.0, "electronic_permittivity": 3.98, "refractive_index_at_589_nm": 2.09, "abbe_number": null, "onset_of_direct_absorption_at_1_per_μm_eV": 3.6, "onset_above_band_gap_eV": 1.07, "onset_of_direct_absorption_at_10_per_μm_eV": 3.65, "direct_absorption_at_589_nm_per_μm": 0, "efficiency_of_an_ideal_solar_cell_0.5_μm_thick_by_direct_absorption_percent": 2.4}, "structure": {"cell": {"a": 8.861}, "sites": [["Rb", "8c", 0.25, 0.25, 0.25], ["Sr", "4a", 0, 0, 0], ["Pu", "4b", 0.5, 0.5, 0.5], ["O", "24e", 0.2786, 0, 0]], "relaxed_in": "r²SCAN", "starting_structure": "a calculated one from the Alexandria database"}, "ground_state": {"method": "r²SCAN", "program": "dft", "energy_above_hull_meV_per_atom": 48, "magnetic_order": "none"}, "notes_on_the_results": {"notes": ["Every transition is moved up by 1.82 eV, which makes the least direct gap 2.54 eV, as in HSE06. That is also its band gap, to within 0.02 eV.", "The transition across r²SCAN's least direct gap, at a point near k = (0.48, 0.48, 0), is forbidden or nearly so: its Kane energy 2|p|²/m is under 0.01 eV. No transition at that point up to 3.0 eV higher has a mean Kane energy of 1 eV.", "Direct absorption that is under 1 per μm, but can still matter in a thick piece, begins at the least direct gap of 2.54 eV.", "Up to 10 eV, the mean ε₂, smoothed by 0.1 eV, has 5 peaks, of which the lowest in energy and the most prominent are 8.2 at 4.0 eV, 4.8 at 6.5 eV, 6.4 at 7.2 eV and 5.4 at 8.4 eV.", "The index rises by 0.0929 from 656 to 486 nm, for an Abbe number of 11.7, which doesn't count, since the crystal absorbs at or near those wavelengths.", "Sunlight (AM1.5G) offers 5.8 mA/cm² above the band gap of 2.53 eV, of which a film 500 nm thick on a mirror, with no reflection at its front, absorbs 1.2. With only the radiative loss of a perfect absorber with that gap, a film's efficiency would be 2.4%. That is as uncertain as the absorption near the edge.", "The shift exceeds the gap that it corrects, so the strength of the absorption near the edge is uncertain. If p, d or f levels of Pu form a band edge, spin–orbit coupling mixes them, which can brighten a weak or forbidden transition, though not one that parity forbids. r²SCAN misplaces the f levels of Pu, so the transitions from or to them are unreliable.", "Spin–orbit coupling, which is left out, narrows the least direct gap by 0.39 eV, and may move the onsets by as much. A solar cell's efficiency could be far from this one."]}, "run_times": {"this_property": ["HSE06 single point with band energies (10 atoms, 5×5×5 k-mesh, bands at 4 k-points): 67 s on 16 vCPUs (Intel Xeon).", "r²SCAN single point with independent-particle optics, 2 runs (10 atoms, 6×6×6 k-mesh): 18 s (1 k-point for the optics, 32 empty bands) and 86 s (53 empty bands, k·p interpolation between the k-points) on 4 vCPUs (Intel Xeon).", "Together these used 25 vCPU-minutes."]}}